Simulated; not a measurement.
{"material": "amorphous Al₀.₈Ge₀.₂O₁.₆ on GaN", "family": "amorphous insulators on GaN and silicon carbide", "design": {"channel": "GaN", "host": "Al", "guest": "Ge", "share": 0.2, "nitrogen": 0}, "what": "one periodic stack of amorphous Al₀.₈Ge₀.₂O₁.₆ and GaN(0001), with two interfaces", "formula": "Al40Ga120Ge10H18N120O89", "method": "Quenched from the melt with the learned potential PET-MAD, and partly relaxed in r²SCAN with the channel's inner planes held. The barriers use this stack's line-up, HSE06 edges for the channel, and dielectric-dependent PBE0 edges for the vibrating glass. The channel is two mirrored halves, whose backs are capped with hydrogen and face each other across a gap.", "check_against_measurements": {"summary": "Barriers for holes were compared with 18 photoemission values from three groups, mostly of simple oxides on GaN. A change of insulator within one group's values was 0.63 eV off, against 1.03 eV for predicting no change, but among the metal oxides alone it was hardly better than predicting no change. Barriers for electrons failed the same check (1.6 eV off, no better than no change), and oxynitrides, the interface's own dipole and the other properties are unchecked.", "properties": {"barrier for holes": {"bar": "missed, with an error in a change of 0.63 eV, where 0.5 was allowed and predicting no change gives 1.03", "least_change_taken_as_resolved": "0.65 eV"}}, "failed": {"barrier for electrons": "an error in a change of 1.63 eV, against a bar of 0.50 and 1.60 for predicting no change"}}, "known_limit": "Against 12 measured cases on GaN and SiC, ten of this method's conduction edges were within about 0.8 eV, as often high as low. MgO's was about 3 eV too low, and that of an oxide of Al and Ti 1.5 eV too high. So a change in the barrier for electrons between insulators was no better than predicting none.", "caveats": ["By our own rule, a cell is partly crystallised if its cations' strongest Bragg peak is over half a perfect crystal's. Glassy ones have 0.15 to 0.4 of it, and some lie between.", "The hybrid's gaps of these glasses can miss those of real films by about 2 eV either way. Silica's is 9.9 eV against a measured 8.9 (Afanas'ev and Stesmans, 2000), and MgO's barriers on GaN are 2.3 eV for holes and 0.1 for electrons, against a measured 1.2 and 2.8 (Supardan and colleagues, 2019)."], "against_photoemission": "This very pair wasn't compared. In the check's Al₂O₃ on GaN, the insulator's conduction edge over the channel's valence edge is 0.13 eV above the median of 3 series of measurements (whose values span 0.8 eV), and the barrier for holes is within 0.1 eV of the median of 2 series of measurements (whose values span 0.8 eV). This design may miss by another amount.", "quench_ps": 14.1, "partly_crystallised": false, "strongest_bragg_peak_of_the_cations": 0.198, "barriers_ev": {"electrons": 1.778, "holes": 1.863}, "r2scan_gap_at_one_k_point_ev": 1.865, "largest_force_left_ev_angstrom": 0.111, "structure_from_learned_potential": {"lattice_angstrom": [[9.567, 5.524, 0.0], [-9.567, 5.524, 0.0], [0.0, 0.0, 46.957]], "sites_fractional": [["Ga", 0.0125, 0.4999, 0.5999], ["Ga", 0.1631, 0.8362, 0.5989], ["Ga", 0.9983, 0.0015, 0.5946], ["Ga", 0.1733, 0.3347, 0.5965], ["Ga", 0.3392, 0.6773, 0.598], ["Ga", 0.3358, 0.1706, 0.5966], ["Ga", 0.5015, 0.5025, 0.5963], ["Ga", 0.6665, 0.8408, 0.5958], ["Ga", 0.5, 0.005, 0.5989], ["Ga", 0.6678, 0.3366, 0.5969], ["Ga", 0.8336, 0.6694, 0.5958], ["Ga", 0.8399, 0.1703, 0.5966], ["N", 0.1692, 0.6729, 0.5853], ["N", 0.3316, 0.0, 0.5848], ["N", 0.1681, 0.1664, 0.583], ["N", 0.3362, 0.507, 0.5844], ["N", 0.5009, 0.8415, 0.5828], ["N", 0.5026, 0.3373, 0.5822], ["N", 0.6666, 0.6714, 0.5836], ["N", 0.8335, 0.0036, 0.5818], ["N", 0.6699, 0.1697, 0.585], ["N", 0.8414, 0.5023, 0.5856], ["N", 0.0001, 0.8339, 0.583], ["N", 0.0057, 0.3345, 0.583], ["Ga", 0.1667, 0.6674, 0.5431], ["Ga", 0.333, 0.9994, 0.5428], ["Ga", 0.1671, 0.1668, 0.5417], ["Ga", 0.3337, 0.5013, 0.5424], ["Ga", 0.4998, 0.8346, 0.542], ["Ga", 0.5004, 0.3337, 0.5416], ["Ga", 0.6664, 0.6674, 0.542], ["Ga", 0.8331, 0.0006, 0.5413], ["Ga", 0.6669, 0.1665, 0.5427], ["Ga", 0.8351, 0.4998, 0.543], ["Ga", 0.0007, 0.8333, 0.5418], ["Ga", 0.0006, 0.3336, 0.542], ["N", 0.0, 0.5, 0.5286], ["N", 0.1667, 0.8333, 0.5286], ["N", 0.0, 0.0, 0.5286], ["N", 0.1667, 0.3333, 0.5286], ["N", 0.3333, 0.6667, 0.5286], ["N", 0.3333, 0.1667, 0.5286], ["N", 0.5, 0.5, 0.5286], ["N", 0.6667, 0.8333, 0.5286], ["N", 0.5, 0.0, 0.5286], ["N", 0.6667, 0.3333, 0.5286], ["N", 0.8333, 0.6667, 0.5286], ["N", 0.8333, 0.1667, 0.5286], ["Ga", 0.0, 0.5, 0.4869], ["Ga", 0.1667, 0.8333, 0.4869], ["Ga", 0.0, 0.0, 0.4869], ["Ga", 0.1667, 0.3333, 0.4869], ["Ga", 0.3333, 0.6667, 0.4869], ["Ga", 0.3333, 0.1667, 0.4869], ["Ga", 0.5, 0.5, 0.4869], ["Ga", 0.6667, 0.8333, 0.4869], ["Ga", 0.5, 0.0, 0.4869], ["Ga", 0.6667, 0.3333, 0.4869], ["Ga", 0.8333, 0.6667, 0.4869], ["Ga", 0.8333, 0.1667, 0.4869], ["N", 0.1667, 0.6667, 0.4733], ["N", 0.3333, 1.0, 0.4733], ["N", 0.1667, 0.1667, 0.4733], ["N", 0.3333, 0.5, 0.4733], ["N", 0.5, 0.8333, 0.4733], ["N", 0.5, 0.3333, 0.4733], ["N", 0.6667, 0.6667, 0.4733], ["N", 0.8333, 1.0, 0.4733], ["N", 0.6667, 0.1667, 0.4733], ["N", 0.8333, 0.5, 0.4733], ["N", 0.0, 0.8333, 0.4733], ["N", 1.0, 0.3333, 0.4733], ["Ga", 0.1667, 0.6667, 0.4316], ["Ga", 0.3333, 1.0, 0.4316], ["Ga", 0.1667, 0.1667, 0.4316], ["Ga", 0.3333, 0.5, 0.4316], ["Ga", 0.5, 0.8333, 0.4316], ["Ga", 0.5, 0.3333, 0.4316], ["Ga", 0.6667, 0.6667, 0.4316], ["Ga", 0.8333, 1.0, 0.4316], ["Ga", 0.6667, 0.1667, 0.4316], ["Ga", 0.8333, 0.5, 0.4316], ["Ga", 0.0, 0.8333, 0.4316], ["Ga", 1.0, 0.3333, 0.4316], ["N", 0.0, 0.5, 0.418], ["N", 0.1667, 0.8333, 0.418], ["N", 0.0, 0.0, 0.418], ["N", 0.1667, 0.3333, 0.418], ["N", 0.3333, 0.6667, 0.418], ["N", 0.3333, 0.1667, 0.418], ["N", 0.5, 0.5, 0.418], ["N", 0.6667, 0.8333, 0.418], ["N", 0.5, 0.0, 0.418], ["N", 0.6667, 0.3333, 0.418], ["N", 0.8333, 0.6667, 0.418], ["N", 0.8333, 0.1667, 0.418], ["Ga", 0.0, 0.5, 0.3763], ["Ga", 0.1667, 0.8333, 0.3763], ["Ga", 0.0, 0.0, 0.3763], ["Ga", 0.1667, 0.3333, 0.3763], ["Ga", 0.3333, 0.6667, 0.3763], ["Ga", 0.3333, 0.1667, 0.3763], ["Ga", 0.5, 0.5, 0.3763], ["Ga", 0.6667, 0.8333, 0.3763], ["Ga", 0.5, 0.0, 0.3763], ["Ga", 0.6667, 0.3333, 0.3763], ["Ga", 0.8333, 0.6667, 0.3763], ["Ga", 0.8333, 0.1667, 0.3763], ["N", 0.1667, 0.6667, 0.3626], ["N", 0.3333, 1.0, 0.3626], ["N", 0.1667, 0.1667, 0.3626], ["N", 0.3333, 0.5, 0.3626], ["N", 0.5, 0.8333, 0.3626], ["N", 0.5, 0.3333, 0.3626], ["N", 0.6667, 0.6667, 0.3626], ["N", 0.8333, 1.0, 0.3626], ["N", 0.6667, 0.1667, 0.3626], ["N", 0.8333, 0.5, 0.3626], ["N", 0.0, 0.8333, 0.3626], ["N", 1.0, 0.3333, 0.3626], ["H", 0.3333, 1.0, 0.3409], ["H", 0.1667, 0.1667, 0.3409], ["H", 0.3333, 0.5, 0.3409], ["H", 0.5, 0.8333, 0.3409], ["H", 0.6667, 0.6667, 0.3409], ["H", 0.6667, 0.1667, 0.3409], ["H", 0.8333, 0.5, 0.3409], ["H", 0.0, 0.8333, 0.3409], ["H", 1.0, 0.3333, 0.3409], ["Ga", 0.0087, 0.5075, 0.9969], ["Ga", 0.1527, 0.8073, 0.9998], ["Ga", 1.0, 0.9902, 0.0002], ["Ga", 0.167, 0.3247, 0.0003], ["Ga", 0.3363, 0.66, 0.0006], ["Ga", 0.3348, 0.1647, 0.9991], ["Ga", 0.5061, 0.5002, 0.9989], ["Ga", 0.6697, 0.8292, 0.9992], ["Ga", 0.4996, 0.9931, 0.0054], ["Ga", 0.6669, 0.3344, 0.001], ["Ga", 0.8408, 0.6663, 0.999], ["Ga", 0.8366, 0.1636, 0.999], ["N", 0.1764, 0.6598, 0.0159], ["N", 0.3275, 0.9899, 0.01], ["N", 0.1672, 0.1586, 0.0135], ["N", 0.3353, 0.4906, 0.0131], ["N", 0.5026, 0.8299, 0.0146], ["N", 0.4967, 0.3291, 0.014], ["N", 0.6701, 0.6639, 0.014], ["N", 0.8357, 0.9967, 0.0129], ["N", 0.6665, 0.1637, 0.0124], ["N", 0.8354, 0.496, 0.0131], ["N", 0.0013, 0.829, 0.015], ["N", 0.0026, 0.3325, 0.0127], ["Ga", 0.1674, 0.665, 0.0559], ["Ga", 0.3306, 0.9984, 0.055], ["Ga", 0.1665, 0.1657, 0.0551], ["Ga", 0.3338, 0.4985, 0.0549], ["Ga", 0.5002, 0.8311, 0.056], ["Ga", 0.4993, 0.3337, 0.0553], ["Ga", 0.6674, 0.6661, 0.0549], ["Ga", 0.8336, 0.9993, 0.0547], ["Ga", 0.6685, 0.168, 0.0555], ["Ga", 0.835, 0.5007, 0.0546], ["Ga", 0.9994, 0.8324, 0.0557], ["Ga", 0.0009, 0.3346, 0.0544], ["N", 0.0, 0.5, 0.0689], ["N", 0.1667, 0.8333, 0.0689], ["N", 0.0, 0.0, 0.0689], ["N", 0.1667, 0.3333, 0.0689], ["N", 0.3333, 0.6667, 0.0689], ["N", 0.3333, 0.1667, 0.0689], ["N", 0.5, 0.5, 0.0689], ["N", 0.6667, 0.8333, 0.0689], ["N", 0.5, 0.0, 0.0689], ["N", 0.6667, 0.3333, 0.0689], ["N", 0.8333, 0.6667, 0.0689], ["N", 0.8333, 0.1667, 0.0689], ["Ga", 0.0, 0.5, 0.1106], ["Ga", 0.1667, 0.8333, 0.1106], ["Ga", 0.0, 0.0, 0.1106], ["Ga", 0.1667, 0.3333, 0.1106], ["Ga", 0.3333, 0.6667, 0.1106], ["Ga", 0.3333, 0.1667, 0.1106], ["Ga", 0.5, 0.5, 0.1106], ["Ga", 0.6667, 0.8333, 0.1106], ["Ga", 0.5, 0.0, 0.1106], ["Ga", 0.6667, 0.3333, 0.1106], ["Ga", 0.8333, 0.6667, 0.1106], ["Ga", 0.8333, 0.1667, 0.1106], ["N", 0.1667, 0.6667, 0.1243], ["N", 0.3333, 1.0, 0.1243], ["N", 0.1667, 0.1667, 0.1243], ["N", 0.3333, 0.5, 0.1243], ["N", 0.5, 0.8333, 0.1243], ["N", 0.5, 0.3333, 0.1243], ["N", 0.6667, 0.6667, 0.1243], ["N", 0.8333, 1.0, 0.1243], ["N", 0.6667, 0.1667, 0.1243], ["N", 0.8333, 0.5, 0.1243], ["N", 0.0, 0.8333, 0.1243], ["N", 1.0, 0.3333, 0.1243], ["Ga", 0.1667, 0.6667, 0.1659], ["Ga", 0.3333, 1.0, 0.1659], ["Ga", 0.1667, 0.1667, 0.1659], ["Ga", 0.3333, 0.5, 0.1659], ["Ga", 0.5, 0.8333, 0.1659], ["Ga", 0.5, 0.3333, 0.1659], ["Ga", 0.6667, 0.6667, 0.1659], ["Ga", 0.8333, 1.0, 0.1659], ["Ga", 0.6667, 0.1667, 0.1659], ["Ga", 0.8333, 0.5, 0.1659], ["Ga", 0.0, 0.8333, 0.1659], ["Ga", 1.0, 0.3333, 0.1659], ["N", 0.0, 0.5, 0.1796], ["N", 0.1667, 0.8333, 0.1796], ["N", 0.0, 0.0, 0.1796], ["N", 0.1667, 0.3333, 0.1796], ["N", 0.3333, 0.6667, 0.1796], ["N", 0.3333, 0.1667, 0.1796], ["N", 0.5, 0.5, 0.1796], ["N", 0.6667, 0.8333, 0.1796], ["N", 0.5, 0.0, 0.1796], ["N", 0.6667, 0.3333, 0.1796], ["N", 0.8333, 0.6667, 0.1796], ["N", 0.8333, 0.1667, 0.1796], ["Ga", 0.0, 0.5, 0.2212], ["Ga", 0.1667, 0.8333, 0.2212], ["Ga", 0.0, 0.0, 0.2212], ["Ga", 0.1667, 0.3333, 0.2212], ["Ga", 0.3333, 0.6667, 0.2212], ["Ga", 0.3333, 0.1667, 0.2212], ["Ga", 0.5, 0.5, 0.2212], ["Ga", 0.6667, 0.8333, 0.2212], ["Ga", 0.5, 0.0, 0.2212], ["Ga", 0.6667, 0.3333, 0.2212], ["Ga", 0.8333, 0.6667, 0.2212], ["Ga", 0.8333, 0.1667, 0.2212], ["N", 0.1667, 0.6667, 0.2349], ["N", 0.3333, 1.0, 0.2349], ["N", 0.1667, 0.1667, 0.2349], ["N", 0.3333, 0.5, 0.2349], ["N", 0.5, 0.8333, 0.2349], ["N", 0.5, 0.3333, 0.2349], ["N", 0.6667, 0.6667, 0.2349], ["N", 0.8333, 1.0, 0.2349], ["N", 0.6667, 0.1667, 0.2349], ["N", 0.8333, 0.5, 0.2349], ["N", 0.0, 0.8333, 0.2349], ["N", 1.0, 0.3333, 0.2349], ["H", 0.3333, 1.0, 0.2566], ["H", 0.1667, 0.1667, 0.2566], ["H", 0.3333, 0.5, 0.2566], ["H", 0.5, 0.8333, 0.2566], ["H", 0.6667, 0.6667, 0.2566], ["H", 0.6667, 0.1667, 0.2566], ["H", 0.8333, 0.5, 0.2566], ["H", 0.0, 0.8333, 0.2566], ["H", 1.0, 0.3333, 0.2566], ["O", 0.6972, 0.5105, 0.6849], ["Ge", 0.254, 0.9775, 0.7267], ["O", 0.8346, 0.5235, 0.9242], ["O", 0.8096, 0.6671, 0.6357], ["O", 0.1032, 0.9766, 0.7357], ["O", 0.6219, 0.8104, 0.8675], ["Al", 0.46, 0.5901, 0.7056], ["Al", 0.8659, 0.3141, 0.7915], ["O", 0.7786, 0.1371, 0.7794], ["Al", 0.0061, 0.2856, 0.7203], ["O", 0.3263, 0.4721, 0.7779], ["O", 0.8006, 0.2854, 0.8253], ["O", 0.9766, 0.7489, 0.6845], ["O", 0.1103, 0.8344, 0.6388], ["O", 0.5218, 0.1175, 0.9292], ["O", 0.0391, 0.3004, 0.91], ["O", 0.8164, 0.2079, 0.7237], ["O", 0.534, 0.3947, 0.773], ["O", 0.4959, 0.0741, 0.871], ["O", 0.6864, 0.8742, 0.8038], ["O", 0.3418, 0.508, 0.6767], ["O", 0.6396, 0.8294, 0.9614], ["O", 0.0828, 0.5724, 0.9014], ["Al", 0.0627, 0.2861, 0.8268], ["O", 0.888, 0.1766, 0.6356], ["O", 0.6446, 0.3457, 0.7302], ["Al", 0.0125, 0.5953, 0.9363], ["O", 0.0234, 0.3549, 0.8572], ["Al", 0.1625, 0.76, 0.8929], ["Al", 0.158, 0.3927, 0.7672], ["O", 0.9342, 0.9792, 0.8694], ["O", 0.6342, 0.7032, 0.696], ["O", 0.5653, 0.0479, 0.8155], ["O", 0.8178, 0.6903, 0.9605], ["O", 0.7603, 0.0789, 0.8557], ["O", 0.9329, 0.9327, 0.7821], ["O", 0.6658, 0.6533, 0.7653], ["Al", 0.5004, 0.1913, 0.6552], ["O", 0.1357, 0.2662, 0.9603], ["O", 0.756, 0.2861, 0.8893], ["Al", 0.9505, 0.8225, 0.9357], ["Al", 0.364, 0.4959, 0.841], ["O", 0.4968, 0.0256, 0.6391], ["Al", 0.1627, 0.128, 0.9443], ["O", 0.9339, 0.1146, 0.8186], ["O", 0.2825, 0.1549, 0.8634], ["O", 0.7779, 0.5429, 0.8048], ["Al", 0.4018, 0.2192, 0.7763], ["O", 0.5066, 0.4893, 0.6361], ["Al", 0.6666, 0.5069, 0.6495], ["O", 0.6479, 0.3457, 0.6361], ["O", 0.5433, 0.9786, 0.7363], ["Al", 0.6164, 0.742, 0.8334], ["O", 0.4119, 0.1694, 0.8126], ["Al", 0.9582, 0.51, 0.7406], ["O", 0.336, 0.1855, 0.958], ["Al", 0.4831, 0.3153, 0.7162], ["O", 0.1609, 0.6544, 0.6805], ["Al", 0.936, 0.826, 0.6539], ["O", 0.6061, 0.3299, 0.8499], ["Al", 0.0763, 0.0691, 0.7627], ["O", 0.6369, 0.3647, 0.9639], ["Ge", 0.5299, 0.1515, 0.8372], ["O", 0.0723, 0.4792, 0.6354], ["Al", 0.5336, 0.8973, 0.6564], ["O", 0.6961, 0.0174, 0.9087], ["O", 0.5329, 0.5384, 0.9587], ["O", 0.432, 0.671, 0.7353], ["O", 0.8817, 0.9223, 0.6798], ["O", 0.0397, 0.6696, 0.9731], ["Al", 0.8495, 0.5985, 0.703], ["O", 0.4836, 0.6738, 0.9106], ["Al", 0.8741, 0.7652, 0.872], ["Al", 0.83, 0.0085, 0.6515], ["O", 0.4289, 0.285, 0.6807], ["O", 0.3832, 0.1536, 0.739], ["O", 0.578, 0.3984, 0.9143], ["Al", 0.4815, 0.5276, 0.7607], ["Ge", 0.7343, 0.8776, 0.7019], ["O", 0.2375, 0.3234, 0.8293], ["Al", 0.502, 0.2559, 0.9392], ["O", 0.3428, 0.6495, 0.9622], ["O", 0.1931, 0.3166, 0.636], ["Ge", 0.6081, 0.1034, 0.9], ["O", 0.2621, 0.8284, 0.7354], ["Al", 0.2526, 0.1628, 0.8258], ["O", 0.0292, 0.9724, 0.9612], ["Al", 0.7295, 0.4329, 0.8943], ["Ge", 0.6836, 0.4996, 0.8353], ["Al", 0.7654, 0.9604, 0.8816], ["O", 0.3586, 0.1943, 0.6349], ["O", 0.4284, 0.6749, 0.8352], ["O", 0.5493, 0.5433, 0.8347], ["Ge", 0.7312, 0.2926, 0.7066], ["O", 0.1269, 0.0517, 0.9113], ["Ge", 0.9975, 0.2922, 0.9451], ["Al", 0.4135, 0.8165, 0.7258], ["O", 0.9502, 0.965, 0.6322], ["Al", 0.9294, 0.9502, 0.8221], ["O", 0.6121, 0.1875, 0.6824], ["O", 0.8333, 0.784, 0.9073], ["O", 0.082, 0.4525, 0.7398], ["Al", 0.7103, 0.0626, 0.7468], ["O", 0.0484, 0.3737, 0.7961], ["O", 0.6981, 0.989, 0.6804], ["O", 0.8441, 0.1648, 0.9601], ["Al", 0.7318, 0.0579, 0.8161], ["O", 0.0668, 0.8305, 0.8724], ["O", 0.4518, 0.4507, 0.7256], ["Al", 0.6904, 0.5277, 0.9436], ["O", 0.2651, 0.9687, 0.6883], ["O", 0.667, 0.8905, 0.6335], ["O", 0.0176, 0.4531, 0.957], ["Al", 0.3521, 0.3491, 0.6542], ["Al", 0.1258, 0.4483, 0.8878], ["O", 0.3252, 0.791, 0.8833], ["O", 0.8943, 0.4568, 0.7039], ["O", 0.0825, 0.7775, 0.9252], ["Al", 0.8403, 0.2601, 0.8597], ["Al", 0.7562, 0.8337, 0.7723], ["O", 0.8055, 0.7777, 0.8366], ["O", 0.2253, 0.163, 0.7845], ["Ge", 0.1195, 0.0193, 0.8739], ["O", 0.7873, 0.5698, 0.8674], ["O", 0.294, 0.5127, 0.8741], ["O", 0.8775, 0.6194, 0.7402], ["Al", 0.2978, 0.6369, 0.6666], ["O", 0.1006, 0.0004, 0.8303], ["O", 0.0703, 0.2208, 0.7481], ["O", 0.7644, 0.9311, 0.7389], ["Al", 0.0445, 0.3224, 0.6506], ["Ge", 0.1534, 0.8016, 0.6739], ["O", 0.8416, 0.4176, 0.7677], ["O", 0.0376, 0.2803, 0.6856], ["Al", 0.7302, 0.5103, 0.7684], ["Al", 0.4275, 0.7126, 0.8777], ["O", 0.4301, 0.7932, 0.6869], ["Ge", 0.4998, 0.6809, 0.9461], ["O", 0.379, 0.7321, 0.6358]]}, "structure_after_r2scan": {"lattice_angstrom": [[9.567, 5.524, 0.0], [-9.567, 5.524, 0.0], [0.0, 0.0, 46.957]], "sites_fractional": [["Ga", 0.0052, 0.4982, 0.5997], ["Ga", 0.1609, 0.8349, 0.5988], ["Ga", 0.9964, 0.0009, 0.5952], ["Ga", 0.1703, 0.3351, 0.5968], ["Ga", 0.337, 0.6769, 0.5981], ["Ga", 0.3332, 0.1708, 0.5972], ["Ga", 0.499, 0.5022, 0.5965], ["Ga", 0.6636, 0.8404, 0.5959], ["Ga", 0.4984, 0.0063, 0.5988], ["Ga", 0.6654, 0.3366, 0.5975], ["Ga", 0.8313, 0.6691, 0.5958], ["Ga", 0.8382, 0.1699, 0.5968], ["N", 0.1662, 0.671, 0.5854], ["N", 0.3294, 0.0004, 0.585], ["N", 0.1658, 0.1668, 0.5834], ["N", 0.3342, 0.5068, 0.5845], ["N", 0.4987, 0.8419, 0.5829], ["N", 0.5005, 0.337, 0.5825], ["N", 0.6642, 0.6713, 0.5837], ["N", 0.8318, 0.0029, 0.5821], ["N", 0.6688, 0.1707, 0.5851], ["N", 0.8369, 0.502, 0.5852], ["N", 0.9983, 0.8339, 0.5831], ["N", 0.0036, 0.3341, 0.5829], ["Ga", 0.1664, 0.6672, 0.5432], ["Ga", 0.3327, 0.9996, 0.5429], ["Ga", 0.1669, 0.1669, 0.542], ["Ga", 0.3334, 0.5013, 0.5424], ["Ga", 0.4995, 0.8347, 0.542], ["Ga", 0.5002, 0.3337, 0.5418], ["Ga", 0.666, 0.6673, 0.542], ["Ga", 0.833, 0.0006, 0.5414], ["Ga", 0.6669, 0.1668, 0.5428], ["Ga", 0.8344, 0.4997, 0.5429], ["Ga", 0.0004, 0.8334, 0.5418], ["Ga", 0.0005, 0.3335, 0.542], ["N", 0.0, 0.5, 0.5286], ["N", 0.1667, 0.8333, 0.5286], ["N", 0.0, 0.0, 0.5286], ["N", 0.1667, 0.3333, 0.5286], ["N", 0.3333, 0.6667, 0.5286], ["N", 0.3333, 0.1667, 0.5286], ["N", 0.5, 0.5, 0.5286], ["N", 0.6667, 0.8333, 0.5286], ["N", 0.5, 0.0, 0.5286], ["N", 0.6667, 0.3333, 0.5286], ["N", 0.8333, 0.6667, 0.5286], ["N", 0.8333, 0.1667, 0.5286], ["Ga", 0.0, 0.5, 0.4869], ["Ga", 0.1667, 0.8333, 0.4869], ["Ga", 0.0, 0.0, 0.4869], ["Ga", 0.1667, 0.3333, 0.4869], ["Ga", 0.3333, 0.6667, 0.4869], ["Ga", 0.3333, 0.1667, 0.4869], ["Ga", 0.5, 0.5, 0.4869], ["Ga", 0.6667, 0.8333, 0.4869], ["Ga", 0.5, 0.0, 0.4869], ["Ga", 0.6667, 0.3333, 0.4869], ["Ga", 0.8333, 0.6667, 0.4869], ["Ga", 0.8333, 0.1667, 0.4869], ["N", 0.1667, 0.6667, 0.4733], ["N", 0.3333, 1.0, 0.4733], ["N", 0.1667, 0.1667, 0.4733], ["N", 0.3333, 0.5, 0.4733], ["N", 0.5, 0.8333, 0.4733], ["N", 0.5, 0.3333, 0.4733], ["N", 0.6667, 0.6667, 0.4733], ["N", 0.8333, 1.0, 0.4733], ["N", 0.6667, 0.1667, 0.4733], ["N", 0.8333, 0.5, 0.4733], ["N", 0.0, 0.8333, 0.4733], ["N", 1.0, 0.3333, 0.4733], ["Ga", 0.1667, 0.6667, 0.4316], ["Ga", 0.3333, 1.0, 0.4316], ["Ga", 0.1667, 0.1667, 0.4316], ["Ga", 0.3333, 0.5, 0.4316], ["Ga", 0.5, 0.8333, 0.4316], ["Ga", 0.5, 0.3333, 0.4316], ["Ga", 0.6667, 0.6667, 0.4316], ["Ga", 0.8333, 1.0, 0.4316], ["Ga", 0.6667, 0.1667, 0.4316], ["Ga", 0.8333, 0.5, 0.4316], ["Ga", 0.0, 0.8333, 0.4316], ["Ga", 1.0, 0.3333, 0.4316], ["N", 0.0, 0.5, 0.418], ["N", 0.1667, 0.8333, 0.418], ["N", 0.0, 0.0, 0.418], ["N", 0.1667, 0.3333, 0.418], ["N", 0.3333, 0.6667, 0.418], ["N", 0.3333, 0.1667, 0.418], ["N", 0.5, 0.5, 0.418], ["N", 0.6667, 0.8333, 0.418], ["N", 0.5, 0.0, 0.418], ["N", 0.6667, 0.3333, 0.418], ["N", 0.8333, 0.6667, 0.418], ["N", 0.8333, 0.1667, 0.418], ["Ga", 0.0, 0.5, 0.3763], ["Ga", 0.1667, 0.8333, 0.3763], ["Ga", 0.0, 0.0, 0.3763], ["Ga", 0.1667, 0.3333, 0.3763], ["Ga", 0.3333, 0.6667, 0.3763], ["Ga", 0.3333, 0.1667, 0.3763], ["Ga", 0.5, 0.5, 0.3763], ["Ga", 0.6667, 0.8333, 0.3763], ["Ga", 0.5, 0.0, 0.3763], ["Ga", 0.6667, 0.3333, 0.3763], ["Ga", 0.8333, 0.6667, 0.3763], ["Ga", 0.8333, 0.1667, 0.3763], ["N", 0.1667, 0.6667, 0.3626], ["N", 0.3333, 1.0, 0.3626], ["N", 0.1667, 0.1667, 0.3626], ["N", 0.3333, 0.5, 0.3626], ["N", 0.5, 0.8333, 0.3626], ["N", 0.5, 0.3333, 0.3626], ["N", 0.6667, 0.6667, 0.3626], ["N", 0.8333, 1.0, 0.3626], ["N", 0.6667, 0.1667, 0.3626], ["N", 0.8333, 0.5, 0.3626], ["N", 0.0, 0.8333, 0.3626], ["N", 1.0, 0.3333, 0.3626], ["H", 0.3333, 1.0, 0.3409], ["H", 0.1667, 0.1667, 0.3409], ["H", 0.3333, 0.5, 0.3409], ["H", 0.5, 0.8333, 0.3409], ["H", 0.6667, 0.6667, 0.3409], ["H", 0.6667, 0.1667, 0.3409], ["H", 0.8333, 0.5, 0.3409], ["H", 0.0, 0.8333, 0.3409], ["H", 1.0, 0.3333, 0.3409], ["Ga", 0.0082, 0.5098, 0.9975], ["Ga", 0.152, 0.8095, 0.0001], ["Ga", 0.9997, 0.9913, 0.0017], ["Ga", 0.1657, 0.3269, 0.0005], ["Ga", 0.3349, 0.6631, 0.0013], ["Ga", 0.3334, 0.1678, 0.9992], ["Ga", 0.5075, 0.5038, 0.9974], ["Ga", 0.6685, 0.8311, 0.9986], ["Ga", 0.4994, 0.995, 0.0049], ["Ga", 0.6659, 0.3404, 0.0], ["Ga", 0.8412, 0.6685, 0.9994], ["Ga", 0.8345, 0.1651, 0.9992], ["N", 0.1749, 0.6615, 0.0165], ["N", 0.3271, 0.9926, 0.0099], ["N", 0.167, 0.1618, 0.0139], ["N", 0.3357, 0.4931, 0.0125], ["N", 0.5026, 0.8323, 0.0148], ["N", 0.495, 0.3316, 0.014], ["N", 0.669, 0.666, 0.0137], ["N", 0.8342, 0.9982, 0.013], ["N", 0.6653, 0.1677, 0.012], ["N", 0.8353, 0.498, 0.0134], ["N", 0.0014, 0.8301, 0.0159], ["N", 0.0015, 0.3338, 0.0129], ["Ga", 0.1671, 0.6653, 0.0562], ["Ga", 0.3305, 0.9986, 0.0548], ["Ga", 0.1667, 0.1664, 0.0553], ["Ga", 0.3342, 0.4986, 0.0545], ["Ga", 0.5003, 0.8316, 0.056], ["Ga", 0.4992, 0.3343, 0.0551], ["Ga", 0.6669, 0.6663, 0.0546], ["Ga", 0.8329, 0.9992, 0.0547], ["Ga", 0.6682, 0.1687, 0.0551], ["Ga", 0.8347, 0.5008, 0.0547], ["Ga", 0.9993, 0.8322, 0.0561], ["Ga", 0.0008, 0.3348, 0.0544], ["N", 0.0, 0.5, 0.0689], ["N", 0.1667, 0.8333, 0.0689], ["N", 0.0, 0.0, 0.0689], ["N", 0.1667, 0.3333, 0.0689], ["N", 0.3333, 0.6667, 0.0689], ["N", 0.3333, 0.1667, 0.0689], ["N", 0.5, 0.5, 0.0689], ["N", 0.6667, 0.8333, 0.0689], ["N", 0.5, 0.0, 0.0689], ["N", 0.6667, 0.3333, 0.0689], ["N", 0.8333, 0.6667, 0.0689], ["N", 0.8333, 0.1667, 0.0689], ["Ga", 0.0, 0.5, 0.1106], ["Ga", 0.1667, 0.8333, 0.1106], ["Ga", 0.0, 0.0, 0.1106], ["Ga", 0.1667, 0.3333, 0.1106], ["Ga", 0.3333, 0.6667, 0.1106], ["Ga", 0.3333, 0.1667, 0.1106], ["Ga", 0.5, 0.5, 0.1106], ["Ga", 0.6667, 0.8333, 0.1106], ["Ga", 0.5, 0.0, 0.1106], ["Ga", 0.6667, 0.3333, 0.1106], ["Ga", 0.8333, 0.6667, 0.1106], ["Ga", 0.8333, 0.1667, 0.1106], ["N", 0.1667, 0.6667, 0.1243], ["N", 0.3333, 1.0, 0.1243], ["N", 0.1667, 0.1667, 0.1243], ["N", 0.3333, 0.5, 0.1243], ["N", 0.5, 0.8333, 0.1243], ["N", 0.5, 0.3333, 0.1243], ["N", 0.6667, 0.6667, 0.1243], ["N", 0.8333, 1.0, 0.1243], ["N", 0.6667, 0.1667, 0.1243], ["N", 0.8333, 0.5, 0.1243], ["N", 0.0, 0.8333, 0.1243], ["N", 1.0, 0.3333, 0.1243], ["Ga", 0.1667, 0.6667, 0.1659], ["Ga", 0.3333, 1.0, 0.1659], ["Ga", 0.1667, 0.1667, 0.1659], ["Ga", 0.3333, 0.5, 0.1659], ["Ga", 0.5, 0.8333, 0.1659], ["Ga", 0.5, 0.3333, 0.1659], ["Ga", 0.6667, 0.6667, 0.1659], ["Ga", 0.8333, 1.0, 0.1659], ["Ga", 0.6667, 0.1667, 0.1659], ["Ga", 0.8333, 0.5, 0.1659], ["Ga", 0.0, 0.8333, 0.1659], ["Ga", 1.0, 0.3333, 0.1659], ["N", 0.0, 0.5, 0.1796], ["N", 0.1667, 0.8333, 0.1796], ["N", 0.0, 0.0, 0.1796], ["N", 0.1667, 0.3333, 0.1796], ["N", 0.3333, 0.6667, 0.1796], ["N", 0.3333, 0.1667, 0.1796], ["N", 0.5, 0.5, 0.1796], ["N", 0.6667, 0.8333, 0.1796], ["N", 0.5, 0.0, 0.1796], ["N", 0.6667, 0.3333, 0.1796], ["N", 0.8333, 0.6667, 0.1796], ["N", 0.8333, 0.1667, 0.1796], ["Ga", 0.0, 0.5, 0.2212], ["Ga", 0.1667, 0.8333, 0.2212], ["Ga", 0.0, 0.0, 0.2212], ["Ga", 0.1667, 0.3333, 0.2212], ["Ga", 0.3333, 0.6667, 0.2212], ["Ga", 0.3333, 0.1667, 0.2212], ["Ga", 0.5, 0.5, 0.2212], ["Ga", 0.6667, 0.8333, 0.2212], ["Ga", 0.5, 0.0, 0.2212], ["Ga", 0.6667, 0.3333, 0.2212], ["Ga", 0.8333, 0.6667, 0.2212], ["Ga", 0.8333, 0.1667, 0.2212], ["N", 0.1667, 0.6667, 0.2349], ["N", 0.3333, 1.0, 0.2349], ["N", 0.1667, 0.1667, 0.2349], ["N", 0.3333, 0.5, 0.2349], ["N", 0.5, 0.8333, 0.2349], ["N", 0.5, 0.3333, 0.2349], ["N", 0.6667, 0.6667, 0.2349], ["N", 0.8333, 1.0, 0.2349], ["N", 0.6667, 0.1667, 0.2349], ["N", 0.8333, 0.5, 0.2349], ["N", 0.0, 0.8333, 0.2349], ["N", 1.0, 0.3333, 0.2349], ["H", 0.3333, 1.0, 0.2566], ["H", 0.1667, 0.1667, 0.2566], ["H", 0.3333, 0.5, 0.2566], ["H", 0.5, 0.8333, 0.2566], ["H", 0.6667, 0.6667, 0.2566], ["H", 0.6667, 0.1667, 0.2566], ["H", 0.8333, 0.5, 0.2566], ["H", 0.0, 0.8333, 0.2566], ["H", 1.0, 0.3333, 0.2566], ["O", 0.6933, 0.5165, 0.6853], ["Ge", 0.2354, 0.9758, 0.7257], ["O", 0.8338, 0.5213, 0.926], ["O", 0.8061, 0.6661, 0.6356], ["O", 0.0859, 0.9783, 0.734], ["O", 0.5994, 0.8052, 0.867], ["Al", 0.4417, 0.5801, 0.7094], ["Al", 0.8548, 0.3086, 0.7908], ["O", 0.7629, 0.1317, 0.7791], ["Al", 0.9933, 0.2846, 0.7205], ["O", 0.3139, 0.4659, 0.7798], ["O", 0.7886, 0.2809, 0.8242], ["O", 0.9752, 0.7486, 0.6846], ["O", 0.1066, 0.8312, 0.6385], ["O", 0.5186, 0.1412, 0.9301], ["O", 0.0309, 0.2956, 0.9099], ["O", 0.8031, 0.2072, 0.7242], ["O", 0.5165, 0.3724, 0.7766], ["O", 0.475, 0.0718, 0.8719], ["O", 0.6731, 0.8678, 0.8034], ["O", 0.3386, 0.5102, 0.678], ["O", 0.6328, 0.8405, 0.9612], ["O", 0.0704, 0.5662, 0.9012], ["Al", 0.0452, 0.2762, 0.8269], ["O", 0.8827, 0.1718, 0.6358], ["O", 0.6343, 0.352, 0.7318], ["Al", 0.0111, 0.5961, 0.9373], ["O", 0.0073, 0.3471, 0.8571], ["Al", 0.1424, 0.7512, 0.8917], ["Al", 0.1479, 0.39, 0.7674], ["O", 0.8942, 0.9521, 0.8763], ["O", 0.6147, 0.6963, 0.6997], ["O", 0.5483, 0.0404, 0.8152], ["O", 0.8266, 0.7081, 0.9621], ["O", 0.7416, 0.078, 0.8554], ["O", 0.9134, 0.921, 0.7808], ["O", 0.6461, 0.6389, 0.7659], ["Al", 0.4936, 0.1951, 0.6556], ["O", 0.13, 0.2662, 0.9604], ["O", 0.7413, 0.2882, 0.8883], ["Al", 0.9577, 0.8331, 0.9358], ["Al", 0.3477, 0.4884, 0.8405], ["O", 0.4965, 0.0324, 0.639], ["Al", 0.1567, 0.1275, 0.9453], ["O", 0.9138, 0.1038, 0.819], ["O", 0.2454, 0.1444, 0.8668], ["O", 0.7654, 0.5387, 0.8043], ["Al", 0.3764, 0.1982, 0.7784], ["O", 0.5025, 0.4917, 0.6365], ["Al", 0.6622, 0.5089, 0.6499], ["O", 0.6426, 0.3471, 0.6367], ["O", 0.5264, 0.9764, 0.7372], ["Al", 0.597, 0.7344, 0.8331], ["O", 0.3738, 0.1386, 0.8145], ["Al", 0.9555, 0.5155, 0.7412], ["O", 0.3336, 0.1981, 0.9578], ["Al", 0.4673, 0.3079, 0.7176], ["O", 0.1583, 0.6523, 0.6803], ["Al", 0.9324, 0.823, 0.6539], ["O", 0.5824, 0.3174, 0.8462], ["Al", 0.0569, 0.0632, 0.7621], ["O", 0.6347, 0.3921, 0.9647], ["Ge", 0.506, 0.1375, 0.8371], ["O", 0.0383, 0.4698, 0.6361], ["Al", 0.5319, 0.9047, 0.6561], ["O", 0.6704, 0.0165, 0.9088], ["O", 0.5326, 0.5574, 0.9574], ["O", 0.3914, 0.6638, 0.7335], ["O", 0.8638, 0.9065, 0.6796], ["O", 0.0397, 0.6711, 0.9735], ["Al", 0.845, 0.6023, 0.7034], ["O", 0.461, 0.6838, 0.9107], ["Al", 0.8433, 0.7529, 0.874], ["Al", 0.8256, 0.0048, 0.6518], ["O", 0.4195, 0.2896, 0.6817], ["O", 0.3679, 0.1469, 0.74], ["O", 0.579, 0.4185, 0.9137], ["Al", 0.4683, 0.4998, 0.7654], ["Ge", 0.7194, 0.8711, 0.7018], ["O", 0.2199, 0.3134, 0.8299], ["Al", 0.5042, 0.2842, 0.9401], ["O", 0.335, 0.6615, 0.9629], ["O", 0.188, 0.3269, 0.6366], ["Ge", 0.591, 0.1113, 0.9007], ["O", 0.2409, 0.8257, 0.7343], ["Al", 0.2249, 0.1483, 0.8284], ["O", 0.0361, 0.9746, 0.9638], ["Al", 0.7307, 0.4411, 0.8961], ["Ge", 0.6667, 0.4901, 0.8344], ["Al", 0.7348, 0.9587, 0.8813], ["O", 0.3529, 0.1981, 0.6355], ["O", 0.4103, 0.6662, 0.834], ["O", 0.533, 0.536, 0.8341], ["Ge", 0.7216, 0.2975, 0.708], ["O", 0.0876, 0.0221, 0.9145], ["Ge", 0.9926, 0.2925, 0.9453], ["Al", 0.3952, 0.8183, 0.725], ["O", 0.9497, 0.9651, 0.633], ["Al", 0.9017, 0.935, 0.8197], ["O", 0.5965, 0.1907, 0.6847], ["O", 0.8031, 0.7354, 0.9115], ["O", 0.0725, 0.4505, 0.7403], ["Al", 0.6947, 0.058, 0.7465], ["O", 0.035, 0.3643, 0.796], ["O", 0.6943, 0.99, 0.6806], ["O", 0.8391, 0.1654, 0.9602], ["Al", 0.7164, 0.0552, 0.8159], ["O", 0.036, 0.8174, 0.8736], ["O", 0.4346, 0.4406, 0.7291], ["Al", 0.7011, 0.5687, 0.9398], ["O", 0.2552, 0.9705, 0.6876], ["O", 0.6623, 0.8901, 0.6336], ["O", 0.0181, 0.4544, 0.9573], ["Al", 0.3464, 0.3564, 0.6551], ["Al", 0.1123, 0.4421, 0.8875], ["O", 0.3007, 0.7846, 0.8791], ["O", 0.8861, 0.4581, 0.7048], ["O", 0.0818, 0.777, 0.9254], ["Al", 0.824, 0.2596, 0.859], ["Al", 0.7346, 0.8214, 0.7714], ["O", 0.7843, 0.7715, 0.8373], ["O", 0.2006, 0.1483, 0.7853], ["Ge", 0.0836, 0.0035, 0.8759], ["O", 0.7694, 0.5602, 0.8665], ["O", 0.2807, 0.5073, 0.8738], ["O", 0.8714, 0.6213, 0.7407], ["Al", 0.3046, 0.6463, 0.6682], ["O", 0.067, 0.9907, 0.8331], ["O", 0.0563, 0.2178, 0.7482], ["O", 0.7473, 0.9253, 0.7389], ["Al", 0.0325, 0.3232, 0.651], ["Ge", 0.1509, 0.7998, 0.6735], ["O", 0.8351, 0.4157, 0.7673], ["O", 0.0262, 0.2778, 0.686], ["Al", 0.7196, 0.4979, 0.768], ["Al", 0.4055, 0.7083, 0.8764], ["O", 0.4256, 0.8097, 0.6862], ["Ge", 0.4898, 0.693, 0.9459], ["O", 0.3755, 0.7312, 0.6359]]}, "definitions": "The barrier for holes is the channel's valence edge less the insulator's, and that for electrons is the insulator's conduction edge less the channel's. By our own rule, the glass's valence edge passes over one filled level for every 20 anions, which in oxides usually puts it 0.2 to 0.7 eV under the highest, and with nitrogen can put it further. Its conduction edge passes over up to as many empty levels that are spread over fewer than ten atoms.", "run_times": ["r²SCAN and HSE06 on the channel's crystal (4 atoms): 11 s on 16 vCPUs (Intel Xeon).", "melt, quench and vibrations of the glass with PET-MAD, 6 runs (117 atoms): 2,836 to 7,201 s each on 4 vCPUs (AMD EPYC).", "r²SCAN relaxation of the glass in the DFT code, 6 runs (117 atoms): 116 to 403 s each on 16 vCPUs (AMD EPYC, Intel Xeon).", "levels of the glass in the DFT code, once with HSE06 and twice with dielectric-dependent PBE0, 6 runs (117 atoms): 180 to 620 s each on 16 vCPUs (AMD EPYC, Intel Xeon).", "melt and quench of the insulator on the channel with PET-MAD, 10 runs (307 atoms): 769 to 2,313 s each on 16 vCPUs (AMD EPYC, Intel Xeon).", "r²SCAN relaxation of the stack in the DFT code, 10 runs (397 atoms): 311 to 1,126 s each on 16 vCPUs (AMD EPYC, Intel Xeon)."]}